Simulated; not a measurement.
{"formula": "ZnAs2", "space_group": "P2_1/c", "property": "relaxed structure and ground state", "method": {"name": "optB86b-vdW", "program": "VASP 6.6.1", "in_general": "The crystal is relaxed with density functional theory in VASP, a plane-wave PAW code, using optB86b-vdW, a nonlocal van der Waals functional, with spin. DFT starts from a learned potential's guess (PET-MAD or PET-OMat) where that lies near the starting structure, and from the starting structure too where the guess goes far. A few collinear magnetic orders are tried wherever a moment survives, and the relaxation keeps the starting symmetry unless such an order lowers it. All this is at 0 K, for perfectly ordered crystals, without zero-point energy, spin–orbit coupling or a Hubbard U. VASP gives the energies, forces and stresses, and our own optimiser moves the atoms and the cell, with the stress corrected for the finite cutoff."}, "structure": {"cell": {"a": 9.299, "b": 7.71, "c": 8.061, "beta": 102.54}, "sites": [["Zn", "4e", 0.0803, 0.2493, 0.394], ["Zn", "4e", 0.3888, 0.6008, 0.2234], ["As", "4e", 0.067, 0.7435, 0.8927], ["As", "4e", 0.2378, 0.5118, 0.4322], ["As", "4e", 0.2443, 0.5063, 0.9373], ["As", "4e", 0.3857, 0.5757, 0.7193]], "relaxed_in": "optB86b-vdW", "starting_structure": "a measured one from the Crystallography Open Database", "before_relaxation": {"space_group": "P2_1/c", "cell": {"a": 9.287, "b": 7.691, "c": 8.01, "beta": 102.28}, "sites": [["Zn", "4e", 0.0809, 0.2479, 0.3957], ["Zn", "4e", 0.3925, 0.5963, 0.2207], ["As", "4e", 0.0691, 0.7468, 0.8919], ["As", "4e", 0.2401, 0.513, 0.4345], ["As", "4e", 0.2414, 0.5082, 0.9368], ["As", "4e", 0.3803, 0.5776, 0.7226]]}}, "values": {"volume_Å3_per_atom": 23.51, "density_g_per_cm3": 5.07, "formation_energy_eV_per_atom": -0.121, "band_gap_eV": 0.24, "least_direct_gap_eV": 0.24, "magnetic_order": "none"}, "measured": ["Measured at an unlisted temperature: a = 9.287 Å, b = 7.691 Å, c = 8.010 Å and β = 102.28° (Fleet, Acta Crystallographica B 30, 122, 1974; COD 2106677). The relaxed volume is 0.9% larger. In the measured cell, the relaxed fractional coordinates put every atom within 0.07 Å of its measured place."], "notes_on_the_results": {"notes": ["Relaxed ZnAs₂: space group P2_1/c, 24 atoms in the primitive cell, 23.51 Å³ per atom, 5.07 g/cm³", "Neighbours: Zn1 has 4 As (2 at 2.42, 1 at 2.47 and 1 at 2.48 Å) [ZnAs₄ tetrahedron]. Zn2 has 4 As (1 at 2.46, 1 at 2.49 and 2 at 2.51 Å) [ZnAs₄ tetrahedron, angles 106 to 124°]. As1 has 2 Zn at 2.42 Å and 2 As at 2.44 Å. As2 has 2 As at 2.44 and 2.47 Å and 2 Zn at 2.48 and 2.51 Å. As3 has 2 As at 2.44 and 2.47 Å and 2 Zn at 2.47 and 2.51 Å. As4 has 2 Zn at 2.46 and 2.49 Å and 2 As at 2.47 Å.", "Formation energy: −0.121 eV per atom, from hcp Zn (space group P6_3/mmc) and grey As (space group R-3m).", "Magnetism: no moments survive from a start with parallel spins.", "Band gap (optB86b-vdW): 0.24 eV, direct, at Γ."]}, "run_times": {"this_calculation": ["The learned potential PET-MAD, first guess at the structure, which DFT may not use (24 atoms): 23 s on 4 vCPUs (AMD EPYC).", "VASP, optB86b-vdW single point, 3 runs (24 atoms): from 2.2 min (12 k-points, spin-polarised, light settings) to 6.5 min (48 k-points) on 32 vCPUs (AMD EPYC), summing to 15 min.", "The learned potential PET-OMat, finite-difference Hessian to precondition DFT's relaxation (24 atoms): 12 s on 4 vCPUs (AMD EPYC).", "VASP, optB86b-vdW relaxation (24 atoms, 3×3×3 k-mesh, 3 steps): 7.0 min on 32 vCPUs (AMD EPYC).", "VASP, optB86b-vdW single point with band energies (24 atoms, 40 k-points, bands at 104 k-points): 17 min on 32 vCPUs (AMD EPYC).", "Together these used 21 vCPU-hours."]}}